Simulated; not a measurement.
{"formula": "SiC", "space_group": "P3m1", "property": "point defect", "of": {"defect": "interstitial Li"}, "method": {"name": "HSE06 supercell at one k-point, with the atoms held where r²SCAN left them after a search in PBEsol, and corrected for its size", "program": "VASP 6.6.1, with our DFT code for the band gap and the permittivities, and pydefect 0.10.1 for the correction", "known_error": "This sort of defect wasn't checked systematically, but donors' levels deeper than 0.1 eV were 0.3 eV from measured ones on average, and anion vacancies' 0.5 eV."}, "notes": ["Charges from +1 to −1 were calculated, in a supercell of 180 atoms whose images lie 9.2 Å apart. There, at one mean-value k-point, away from Γ, VASP relaxed nine defect structures with PBEsol, and then, with r²SCAN, the best at each charge that the defect held. A relaxation stops, often at its first step in the second functional, once it is predicted to gain under 4 meV more in the first or 8 meV in the second, and that gain is counted. One that runs out of steps may have up to 50 meV left. The size correction (after Kumagai and Oba) uses a static permittivity of 9.8 to 10.3 by axis.", "Only its likeliest places were calculated, so a lower one may have been missed.", "The remaining notes are on the crystal's structure and ground state.", "The gap in r²SCAN is typically 20 to 30% too narrow, by our tests."], "caution": "Some of these results are doubtful; see the notes after them.", "values": {"stable_charges": null, "transition_levels": null}, "structure": {"cell": {"a": 3.078, "c": 25.182}, "sites": [["Si", "1a", 0, 0, 0], ["Si", "1a", 0, 0, 0.2001], ["Si", "1a", 0, 0, 0.4001], ["Si", "1a", 0, 0, 0.6002], ["Si", "1b", "1/3", "2/3", 0.1001], ["Si", "1b", "1/3", "2/3", 0.5002], ["Si", "1b", "1/3", "2/3", 0.8001], ["Si", "1c", "2/3", "1/3", 0.3001], ["Si", "1c", "2/3", "1/3", 0.7], ["Si", "1c", "2/3", "1/3", 0.9001], ["C", "1a", 0, 0, 0.075], ["C", "1a", 0, 0, 0.275], ["C", "1a", 0, 0, 0.4751], ["C", "1a", 0, 0, 0.6752], ["C", "1b", "1/3", "2/3", 0.1753], ["C", "1b", "1/3", "2/3", 0.5754], ["C", "1b", "1/3", "2/3", 0.8753], ["C", "1c", "2/3", "1/3", 0.3753], ["C", "1c", "2/3", "1/3", 0.775], ["C", "1c", "2/3", "1/3", 0.9751]], "relaxed_in": "r²SCAN", "starting_structure": "a measured one from the Crystallography Open Database"}, "ground_state": {"method": "r²SCAN", "program": "our DFT code", "energy_above_hull_meV_per_atom": 0, "magnetic_order": "none"}, "notes_on_the_results": {"notes": ["VASP then ran HSE06 on two of the defect's structures and on the perfect cell, with the atoms held. Those are the states that were stable in r²SCAN or might become so, and the hybrid hasn't tested any other charge. The valence-band top is the perfect cell's highest level, moved by r²SCAN's step from its k-point to the true top, and the gap of 2.9 eV is HSE06's by our DFT code.", "Its levels in HSE06 aren't settled, since not every run finished soundly.", "Counting from the valence-band top, the study from r²SCAN's energies, in the same gap, has (+1/0) shallow, about 0.065 eV from the conduction-band bottom by a hydrogen-like model.", "These further numbers aren't settled. HSE06 has only a state at a charge of +1, and so no level.", "The remaining notes are on the crystal's structure and ground state.", "Another structure of this formula is level with the crystal within the error of its estimate. The estimate rests on a stored DFT result in VASP's r²SCAN, shifted by a fit to the scale of our DFT code's r²SCAN. Only the shift depends on a structure that a learned potential relaxed."]}, "run_times": {"this_property": ["Our DFT code, r²SCAN single point (20 atoms, 64 k-points): 9 s on 4 vCPUs (AMD EPYC 7R13).", "Our DFT code, HSE06 single point (20 atoms, 64 k-points): 28 s on 16 vCPUs (AMD EPYC).", "Our DFT code, r²SCAN single point with band energies (20 atoms, 144 k-points, bands at 4 k-points): 10 s on 4 vCPUs (Intel Xeon 6975P-C).", "Our DFT code, r²SCAN DFPT Γ-point phonons, permittivity and Born charges with their ground state (20 atoms, 64 k-points, further k-points of its own for the field's response): 5 s on one H100 GPU.", "pydefect, finite-size charge corrections, 10 runs: 3 to 5 s each on 4 vCPUs (AMD EPYC), summing to 39 s.", "Its runs, timed or not, include those on the perfect crystal, and the semilocal search for the defect's structures."]}}